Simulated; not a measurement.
{"formula": "LaYbOs2Si2", "space_group": "P4mm", "property": "Bader charges", "method": {"name": "r²SCAN, with Bader's analysis of the density", "program": "our DFT code", "known_error": "In our tests on over 100 crystals, our DFT code's and VASP's mean charges of an element differed by 0.01 e in the median, and by about 0.3 e at most, in perchlorates, where our DFT code's match a calculation with all the electrons."}, "notes": ["Sites are numbered by element in the order of the structure's list, and are given only where an element's atoms differ by 0.05 e or more.", "A Bader charge is not an oxidation state: in a salt it's usually smaller, and in an alloy it also counts how the atoms share the space.", "Our own script averages the atoms' charges, and gives any maximum of the density on a bond between two like atoms of a non-metal or metalloid to those atoms.", "Electrons between the atoms, as in an electride, count as an atom's unless the density has a maximum there.", "The values leave out spin–orbit coupling.", "The remaining notes are on the crystal's structure and ground state.", "r²SCAN binds trivalent Yb too weakly, by about 0.6 eV for each Yb atom beyond its usual error, and divalent YbCl₂ by 0.4, in our tests against measurement. It also puts Yb's filled 4f levels too high, which narrows the gap of a compound of divalent Yb or closes it."], "caution": "The crystal's structure or ground state is in some doubt; see the notes after the results.", "structure": {"cell": {"a": 4.251, "c": 6.802}, "sites": [["La", "1a", 0, 0, 0], ["Yb", "1b", 0.5, 0.5, 0.3585], ["Os", "2c", 0.5, 0, 0.665], ["Si", "1a", 0, 0, 0.4955], ["Si", "1b", 0.5, 0.5, 0.84]], "relaxed_in": "r²SCAN", "starting_structure": "a calculated one from the Open Quantum Materials Database"}, "values": {"mean_charges_e": {"La": 1.33, "Yb": 1.31, "Os": -1.44, "Si": 0.12}, "charges_of_unlike_sites_e": {"Si1": 0.16, "Si2": 0.08}, "mean_basin_volumes_Å3": {"La": 24.7, "Yb": 18.6, "Os": 21.3, "Si": 18.5}}, "ground_state": {"method": "r²SCAN", "program": "our DFT code", "energy_above_hull_meV_per_atom": 4, "magnetic_order": "none"}, "notes_on_the_results": {"notes": ["The remaining notes are on the crystal's structure and ground state.", "Spin–orbit coupling takes the ground state's density of states at the Fermi level from 0.74 to 1.15 per eV per atom. So large a change may come from a sharp peak, and is then unreliable."]}, "run_times": {"this_property": ["Our DFT code, r²SCAN single point with Bader charges (6 atoms, 640 k-points): 29 s on 4 vCPUs (AMD EPYC)."]}}